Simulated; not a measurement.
{"formula": "Bi(NO3)3", "space_group": "P2_1/c", "property": "refractive index and optical absorption", "method": {"name": "r²SCAN+rVV10 by independent particles, moved to HSE06's gap, without excitons, local fields, phonons or spin–orbit coupling", "program": "dft", "known_error": "In our tests on 54 crystals with direct gaps over 1.2 eV, it missed the refractive index measured below the gap by 3% on average, while Abbe numbers were about a quarter too high, and absorption near the edge was often only half the measured."}, "notes": ["Local fields would lower the index and the absorption most for light polarised perpendicular to its layers. In our tests on four layered semiconductors, that index less the one within the layers was 0.2 to 0.6 too high, so a large birefringence may be half the real one, and a small one many times too small or of the wrong sign. If p, d or f levels of Bi form a band edge, spin–orbit coupling mixes them, which can brighten a weak or forbidden transition, though not one that parity forbids, and can shrink the spread between polarisations.", "The nitrate ion also absorbs light near 4.1 eV, by an excitation within the ion, which a band gap leaves out (in water at 303 nm: Holliman et al., 2017, Sci. Rep. 7, 11105).", "The onsets share the error of HSE06's gap. In our tests on 56 compounds of Tl, Pb or Bi, HSE06 without spin–orbit coupling missed the measured gap by 0.5 eV on average, and was usually too wide.", "Coordinates of k are in the reciprocal axes of the conventional cell.", "The remaining notes are on the crystal's structure and ground state.", "Without spin–orbit coupling, a wide gap in r²SCAN+rVV10 of an oxide of Bi is typically within about 10% of the measured edge of absorption.", "With spin–orbit coupling a gap in r²SCAN+rVV10 is usually too narrow, so it needn't be nearer the real one than the gap without."], "caution": "Some of these results are doubtful; see the notes after them.", "structure": {"cell": {"a": 10.906, "b": 6.281, "c": 9.77, "beta": 93.16}, "sites": [["Bi", "4e", 0.2335, 0.1536, 0.2166], ["N", "4e", -0.0018, 0.1324, 0.6581], ["N", "4e", 0.2924, 0.7149, 0.2021], ["N", "4e", 0.3843, 0.2092, 0.9744], ["O", "4e", 0.0399, 0.262, 0.5753], ["O", "4e", 0.0598, 0.0879, 0.7667], ["O", "4e", 0.1046, 0.5497, 0.8688], ["O", "4e", 0.2153, 0.6998, 0.6166], ["O", "4e", 0.2652, 0.217, 0.9596], ["O", "4e", 0.3224, 0.527, 0.1907], ["O", "4e", 0.3385, 0.6715, 0.7975], ["O", "4e", 0.4288, 0.1398, 0.0853], ["O", "4e", 0.4448, 0.2289, 0.3805]], "relaxed_in": "r²SCAN+rVV10", "starting_structure": "a guess, made by putting other elements into another crystal's structure, and relaxing or resizing it with learned potentials"}, "values": {"refractive_index_at_long_wavelengths": 1.81, "electronic_permittivity": 3.27, "refractive_index_at_589_nm": 1.85, "refractive_index_at_589_nm_by_polarisation": {"at 37° from a": 1.8, "along b": 1.83, "at 40° from c": 1.91}, "birefringence_at_long_wavelengths": 0.097, "birefringence_at_589_nm": 0.103, "abbe_number": 30, "onset_of_direct_absorption_at_1_per_μm_eV": 5.13, "onset_above_band_gap_eV": 0.01, "onset_of_direct_absorption_at_10_per_μm_eV": 5.32, "direct_absorption_at_589_nm_per_μm": 0, "efficiency_of_an_ideal_solar_cell_0.5_μm_thick_by_direct_absorption_percent": 0.0}, "ground_state": {"method": "r²SCAN+rVV10", "program": "dft", "energy_above_hull_meV_per_atom": 0, "magnetic_order": "none"}, "notes_on_the_results": {"notes": ["Every transition is moved up by 1.27 eV, which makes the least direct gap 5.12 eV, as in HSE06. That is also its band gap, to within 0.02 eV.", "The transition across r²SCAN+rVV10's least direct gap, at a point near k = (0, 0.4, 0), is weak: its Kane energy 2|p|²/m is 0.09 eV, as a mean over polarisations. The first transition at that point whose mean Kane energy is 1 eV or more lies 1.08 eV higher.", "Some polarisation reaches 1 per μm at 5.12 eV, and at 5.22 eV all of them do, a spread of 0.10 eV. The first polarisation lies along b and the last at 30° from c, 90° apart.", "Up to 12 eV, the mean ε₂, smoothed by 0.1 eV, has a peak of 8.7 at 7.0 eV.", "Spin–orbit coupling, which is left out, narrows the least direct gap by 0.53 eV, and may move the onsets by as much.", "The remaining notes are on the crystal's structure and ground state.", "The ground state's band edges weren't searched for again with spin–orbit coupling, so its gap with that may be too wide."]}, "run_times": {"this_property": ["HSE06 single point with band energies (52 atoms, 12 k-points, bands at 8 k-points): 42 s on 32 vCPUs (AMD EPYC).", "r²SCAN+rVV10 single point with independent-particle optics (52 atoms, 24 k-points, 12-point k-mesh for the optics, 315 bands, k·p interpolation between the k-points): 61 s on 16 vCPUs (AMD EPYC).", "r²SCAN+rVV10 single point with independent-particle optics (52 atoms, 24 k-points, 1 k-point for the optics, 86 empty bands): 39 s on 16 vCPUs (AMD EPYC).", "Together these used 49 vCPU-minutes."]}}